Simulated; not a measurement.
{"material": "amorphous SiO₂/largely crystalline HfO₂ with an oxide layer of 75% In and 25% Ti", "family": "dipole layers between amorphous silica and largely crystalline hafnia", "design": {"dopant": "In", "codopant": "Ti", "share": 25}, "added_cations_1e14_per_cm2": {"In": 5.44, "Ti": 1.81}, "method": "Learned potentials made this structure. NEP89 quenched the two films, and PET-MAD relaxed them, and then, with every mass set to 25 u, melted the middle of the stack at 5000 K, held it at 3200 K for 4.5 ps, cooled it to 1400 K in 9 ps and then to 100 K, and relaxed it. r²SCAN at 500 eV (PAW, Γ point, dipole correction) then relaxed it for up to 12 steps, towards 0.12 eV/Å. Atoms tagged 0 stayed where the potentials put them, and those tagged 2 moved as one body. The undoped stacks' and crystalline oxides' values were calculated beforehand in the DFT code, with the same PAW files. A threshold shift is the vacuum step of a blank, which is the same stack with a layer of HfO₂, less this stack's.", "check_against_measurements": "This method missed its check: for six elements, differences between mean shifts were 0.32 V off, where 0.25 was allowed and predicting no change gives 0.44. That supports a large change's direction, and not its size. The other quantities are unchecked. No measured shift was compared for In. Measured with Ti alone, in other stacks: about +0.25 V for 1 nm of its oxide (Maeng et al., Applied Physics Letters 96, 082905, 2010).", "limits": "There is no silicon channel, gate metal or fixed charge, and the layer was put at the interface by hand. The potentials have no explicit long-range electrostatics. PET-MAD's energies favour large dipoles more than r²SCAN's do, so it probably exaggerates differences between layers. The slab's free faces can set its gap. The melt's height is fixed by an assumed volume for each oxide, which the added thickness mostly repeats.", "note": "This is one small glass. Its step scatters from glass to glass by 0.6 to 1.2 V, depending on the layer, so only the mean of many is a prediction. A state's shares are as the DFT code divides it among the atoms, and another division would give other shares.", "zero_of_the_shifts": "The blank only adds HfO₂ to HfO₂, which should shift nothing, yet its vacuum step lies 0.26 ± 0.05 V from that of the stack with no layer, for an unknown cause. So the zero of these shifts is unsure by about that much, and those from the blank were mostly more negative than the measured ones. This layer's mean shift is negative from the blank and positive from the stack with no layer, so the calculation doesn't show which way it moves a threshold.", "threshold_shift_of_all_cells_V": {"mean": -0.043, "standard_error": 0.065, "cells": 127, "mean_from_the_stack_with_no_layer": 0.22}, "r2SCAN": {"vacuum_step_hafnia_less_silica_eV": -0.409, "slab_gap_eV": 2.778, "highest_filled_state_shares": {"O": 0.95, "Si": 0.0, "Hf": 0.04, "In": 0.0, "Ti": 0.0}, "lowest_empty_state_shares": {"O": 0.25, "Si": 0.01, "Hf": 0.01, "In": 0.11, "Ti": 0.62}, "threshold_shift_V": -0.325, "largest_force_left_eV_per_angstrom": 0.176, "dopants": {"In": {"effective_coordination_number": 4.77, "oxygen_bond_angstrom": 2.132, "share_of_its_oxygens_on_Si": 0.28, "share_of_its_oxygens_on_Hf": 0.72}, "Ti": {"effective_coordination_number": 3.5, "oxygen_bond_angstrom": 1.811, "share_of_its_oxygens_on_Si": 0.14, "share_of_its_oxygens_on_Hf": 0.43}}, "Si_O_Si_bridges": 44, "oxygens_on_one_Si": 8, "O_O_bonds": 0}, "structure_from_the_learned_potentials": {"cell_angstrom": [10.5, 10.5, 29.0], "elements": "O O Si O O O O O O O Si O O O Si Si O O Si Si O O Si Si O O Si O Si Si O Si Si Si Si Si O Si Si O Si O Si O O O O O Si O O O O O O Si O O O O O O O Si O O Si O O O O O O Hf Hf Hf O O O Hf O O O O O Hf O O O Hf Hf Hf O O O Hf O O O O O Hf O O O O O O O Hf O O O O Hf O Hf O O Hf Hf O O O Hf O O O O O Hf O Hf Hf Hf Hf O Hf O O O Hf O Hf O O O In O O Ti O In In In Ti O O O In In O O O O", "tags": "101000101101001011110110100000111000111111111010111100001000001000010111221122212111221111121222212112122121221211111212211122222221111211122221111111111111111111111", "positions_angstrom": [[8.374, 8.893, 10.185], [10.096, 2.97, 6.283], [1.206, 9.504, 11.313], [10.276, 7.886, 8.406], [8.275, 9.634, 7.762], [0.673, 5.413, 7.524], [8.232, 4.676, 10.616], [6.567, 9.819, 5.618], [1.184, 6.26, 9.933], [1.315, 0.325, 12.23], [7.968, 6.648, 6.632], [7.834, 8.147, 12.642], [10.433, 0.871, 7.827], [6.603, 4.826, 8.624], [6.469, 7.172, 12.447], [10.237, 1.318, 6.272], [6.489, 6.335, 13.798], [6.53, 1.777, 12.204], [8.145, 1.614, 12.194], [2.238, 5.506, 10.908], [8.426, 7.992, 5.776], [3.961, 2.006, 11.306], [5.244, 2.775, 12.001], [3.906, 7.888, 8.182], [3.628, 6.32, 11.043], [9.047, 0.356, 5.648], [1.273, 0.52, 8.658], [5.052, 3.951, 6.802], [8.095, 9.594, 6.15], [8.754, 8.41, 8.714], [5.714, 3.956, 10.99], [3.908, 7.904, 11.163], [3.2, 2.582, 9.985], [2.573, 0.771, 6.118], [4.541, 2.48, 7.253], [5.128, 10.182, 6.283], [2.522, 8.622, 11.576], [8.441, 2.414, 15.112], [8.811, 9.05, 11.709], [10.375, 8.687, 11.821], [6.708, 5.002, 10.258], [5.095, 8.119, 12.294], [0.226, 4.716, 12.885], [2.667, 4.073, 10.296], [1.571, 5.534, 12.379], [2.347, 10.496, 7.554], [4.702, 3.312, 13.405], [4.578, 6.407, 8.033], [9.353, 3.572, 10.324], [10.482, 3.863, 11.464], [6.505, 6.455, 10.978], [8.766, 2.1, 10.774], [7.896, 7.128, 8.201], [5.435, 1.147, 6.965], [3.135, 2.264, 6.457], [9.962, 4.317, 7.245], [8.517, 0.014, 12.388], [4.354, 2.448, 8.859], [2.32, 7.533, 7.943], [6.473, 6.124, 6.274], [8.878, 5.3, 6.522], [1.109, 0.936, 5.437], [4.24, 8.458, 9.671], [0.96, 6.769, 8.418], [9.624, 3.639, 8.692], [4.681, 8.892, 7.168], [5.628, 5.337, 7.425], [1.889, 1.766, 9.492], [3.78, 10.468, 5.359], [8.822, 2.306, 13.504], [0.913, 3.912, 14.16], [0.981, 9.88, 9.761], [5.697, 5.586, 21.631], [6.952, 2.084, 23.212], [5.833, 5.479, 19.554], [5.761, 2.013, 19.484], [8.42, 5.588, 21.817], [5.698, 2.084, 21.63], [5.66, 0.335, 23.587], [3.402, 7.303, 18.199], [5.658, 7.34, 23.586], [8.879, 7.756, 15.819], [2.75, 9.187, 14.351], [9.902, 9.038, 17.81], [0.405, 3.836, 23.578], [9.536, 7.336, 22.105], [4.248, 2.189, 17.981], [7.074, 7.11, 19.485], [9.817, 3.976, 19.949], [0.534, 2.277, 19.419], [0.508, 8.274, 16.115], [6.954, 9.082, 23.212], [4.556, 0.367, 19.988], [3.172, 2.087, 21.826], [5.7, 9.081, 21.629], [9.534, 3.836, 22.104], [0.406, 0.335, 23.579], [1.915, 8.755, 17.512], [8.422, 9.085, 21.818], [1.88, 7.426, 19.705], [1.996, 5.686, 17.876], [4.284, 7.339, 22.116], [7.108, 0.29, 19.913], [8.101, 7.334, 23.635], [2.846, 3.836, 23.638], [4.528, 5.535, 18.055], [5.658, 3.838, 23.587], [1.898, 3.898, 19.836], [8.099, 3.836, 23.631], [1.697, 9.085, 23.212], [10.007, 5.61, 17.805], [0.404, 7.336, 23.579], [6.244, 9.759, 14.864], [6.774, 1.43, 17.789], [0.707, 5.628, 19.533], [4.548, 3.795, 19.998], [0.892, 4.637, 16.246], [0.448, 5.58, 21.622], [4.574, 7.264, 19.998], [1.698, 5.584, 23.211], [6.953, 5.586, 23.212], [1.653, 0.461, 19.156], [2.089, 1.443, 14.782], [6.879, 2.827, 15.234], [9.535, 0.337, 22.106], [3.17, 9.088, 21.826], [2.846, 0.337, 23.641], [3.17, 5.588, 21.825], [0.445, 2.084, 21.624], [8.101, 0.335, 23.634], [4.286, 0.337, 22.118], [7.352, 9.063, 17.939], [8.492, 7.335, 18.058], [8.421, 0.306, 18.386], [5.98, 9.029, 19.559], [4.286, 3.838, 22.115], [9.777, 7.351, 19.829], [3.182, 3.915, 18.214], [4.16, 0.124, 16.118], [0.447, 9.081, 21.624], [8.418, 2.085, 21.818], [1.699, 2.086, 23.21], [2.844, 7.336, 23.64], [0.704, 9.096, 19.443], [1.241, 3.073, 17.636], [4.129, 7.642, 16.16], [7.56, 5.746, 17.05], [5.928, 1.169, 15.945], [9.795, 0.194, 19.958], [9.421, 5.469, 13.409], [4.417, 9.006, 15.174], [9.276, 3.654, 15.85], [8.559, 3.981, 17.968], [8.289, 9.52, 14.79], [2.917, 3.239, 14.266], [1.554, 0.002, 14.017], [4.526, 9.027, 18.247], [2.885, 4.181, 16.067], [0.866, 6.499, 15.509], [3.366, 0.253, 18.072], [8.111, 5.828, 14.991], [0.014, 9.651, 14.729], [8.546, 0.887, 15.767], [6.956, 3.811, 19.244], [9.393, 2.071, 18.229]]}, "structure_after_r2SCAN": {"cell_angstrom": [10.5, 10.5, 29.0], "elements": "O O Si O O O O O O O Si O O O Si Si O O Si Si O O Si Si O O Si O Si Si O Si Si Si Si Si O Si Si O Si O Si O O O O O Si O O O O O O Si O O O O O O O Si O O Si O O O O O O Hf Hf Hf O O O Hf O O O O O Hf O O O Hf Hf Hf O O O Hf O O O O O Hf O O O O O O O Hf O O O O Hf O Hf O O Hf Hf O O O Hf O O O O O Hf O Hf Hf Hf Hf O Hf O O O Hf O Hf O O O In O O Ti O In In In Ti O O O In In O O O O", "tags": "101000101101001011110110100000111000111111111010111100001000001000010111221122212111221111121222212112122121221211111212211122222221111211122221111111111111111111111", "positions_angstrom": [[8.367, 8.835, 10.184], [10.096, 2.97, 6.283], [1.192, 9.479, 11.276], [10.276, 7.886, 8.406], [8.275, 9.634, 7.762], [0.673, 5.413, 7.524], [8.134, 4.504, 10.656], [6.567, 9.819, 5.618], [1.178, 6.257, 9.917], [1.255, 0.355, 12.113], [7.968, 6.648, 6.632], [7.793, 8.048, 12.589], [10.433, 0.871, 7.827], [6.603, 4.826, 8.624], [6.438, 7.104, 12.402], [10.237, 1.318, 6.272], [6.415, 6.183, 13.688], [6.594, 1.676, 12.031], [8.209, 1.507, 12.07], [2.237, 5.506, 10.875], [8.426, 7.992, 5.776], [3.929, 1.946, 11.28], [5.265, 2.602, 11.995], [3.906, 7.888, 8.182], [3.621, 6.329, 10.982], [9.047, 0.356, 5.648], [1.273, 0.52, 8.658], [5.052, 3.951, 6.802], [8.095, 9.594, 6.15], [8.754, 8.41, 8.714], [5.621, 3.925, 11.1], [3.896, 7.905, 11.137], [3.189, 2.573, 9.972], [2.573, 0.771, 6.118], [4.541, 2.48, 7.253], [5.128, 10.182, 6.283], [2.543, 8.654, 11.587], [8.519, 2.431, 14.937], [8.807, 8.957, 11.715], [10.391, 8.617, 11.774], [6.638, 4.92, 10.281], [5.06, 8.093, 12.297], [0.212, 4.717, 12.742], [2.687, 4.066, 10.3], [1.551, 5.578, 12.319], [2.347, 10.496, 7.554], [4.733, 2.718, 13.535], [4.578, 6.407, 8.033], [9.333, 3.509, 10.287], [10.512, 3.874, 11.327], [6.445, 6.406, 10.922], [8.857, 1.993, 10.664], [7.896, 7.128, 8.201], [5.435, 1.147, 6.965], [3.135, 2.264, 6.457], [9.962, 4.317, 7.245], [8.524, -0.063, 12.277], [4.354, 2.448, 8.859], [2.32, 7.533, 7.943], [6.473, 6.124, 6.274], [8.878, 5.3, 6.522], [1.109, 0.936, 5.437], [4.246, 8.478, 9.661], [0.96, 6.769, 8.418], [9.624, 3.639, 8.692], [4.681, 8.892, 7.168], [5.628, 5.337, 7.425], [1.874, 1.779, 9.471], [3.78, 10.468, 5.359], [8.908, 2.238, 13.342], [0.903, 3.824, 13.931], [1.012, 9.839, 9.717], [5.775, 5.654, 21.194], [7.03, 2.152, 22.775], [5.98, 5.573, 19.076], [5.827, 2.088, 19.058], [8.498, 5.656, 21.38], [5.776, 2.153, 21.193], [5.738, 0.404, 23.15], [3.48, 7.385, 17.831], [5.736, 7.409, 23.149], [8.876, 7.56, 15.558], [2.238, 9.211, 14.401], [9.987, 9.067, 17.383], [0.483, 3.905, 23.141], [9.615, 7.405, 21.668], [4.333, 2.273, 17.446], [7.151, 7.29, 19.129], [9.914, 4.061, 19.544], [0.652, 2.33, 19.028], [0.67, 8.291, 15.688], [7.032, 9.151, 22.775], [4.603, 0.453, 19.533], [3.251, 2.155, 21.389], [5.779, 9.15, 21.192], [9.613, 3.905, 21.667], [0.484, 0.404, 23.142], [1.989, 8.807, 17.18], [8.5, 9.154, 21.381], [1.974, 7.486, 19.333], [2.1, 5.762, 17.488], [4.362, 7.407, 21.679], [7.178, 0.35, 19.45], [8.18, 7.403, 23.198], [2.925, 3.905, 23.201], [4.627, 5.634, 17.617], [5.737, 3.907, 23.15], [1.994, 3.972, 19.45], [8.178, 3.905, 23.194], [1.775, 9.154, 22.775], [10.096, 5.696, 17.425], [0.483, 7.404, 23.142], [6.101, 9.922, 14.586], [6.768, 1.491, 17.351], [0.827, 5.705, 19.144], [4.619, 3.875, 19.526], [0.935, 4.704, 15.914], [0.526, 5.649, 21.185], [4.66, 7.339, 19.554], [1.776, 5.652, 22.774], [7.032, 5.655, 22.775], [1.726, 0.539, 18.757], [1.666, 1.444, 14.843], [7.01, 3.01, 14.979], [9.614, 0.406, 21.669], [3.248, 9.157, 21.389], [2.924, 0.405, 23.204], [3.249, 5.656, 21.388], [0.523, 2.153, 21.187], [8.18, 0.403, 23.196], [4.364, 0.406, 21.68], [7.443, 9.134, 17.374], [8.608, 7.371, 17.72], [8.494, 0.402, 17.917], [6.059, 9.13, 19.116], [4.365, 3.907, 21.678], [9.873, 7.416, 19.432], [3.286, 4.014, 17.814], [3.99, 0.304, 15.609], [0.525, 9.15, 21.187], [8.496, 2.154, 21.381], [1.777, 2.154, 22.773], [2.923, 7.405, 23.202], [0.764, 9.164, 19.025], [1.328, 3.154, 17.277], [4.15, 7.796, 15.686], [7.504, 5.711, 16.992], [5.696, 1.526, 15.549], [9.854, 0.213, 19.519], [9.389, 5.419, 13.262], [4.269, 9.164, 14.723], [9.343, 3.718, 15.62], [8.66, 4.031, 17.746], [8.028, 9.413, 15.024], [2.821, 2.978, 14.133], [1.122, 0.093, 13.925], [4.62, 9.113, 17.778], [2.957, 4.241, 15.692], [0.975, 6.512, 15.101], [3.405, 0.313, 17.636], [8.04, 5.648, 14.85], [-0.338, 9.639, 14.521], [8.599, 0.944, 15.639], [7.045, 3.828, 19.002], [9.479, 2.138, 17.901]]}, "run_times": ["melt and quench of 2 cells with the learned potential PET-MAD, 64 runs (165 atoms): 2,012 to 5,506 s each on 4 vCPUs (AMD EPYC, Intel Xeon).", "r²SCAN relaxation, 127 runs (165 atoms): 102 to 1,129 s each on 16 vCPUs (AMD EPYC, Intel Xeon).", "HSE06 single point, 4 runs (165 atoms): 474 to 1,427 s each on 16 vCPUs (AMD EPYC, Intel Xeon)."]}